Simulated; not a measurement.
{"formula": "NiB", "space_group": "Cmcm", "property": "relaxed structure and ground state", "method": {"name": "rev-vdW-DF2", "program": "VASP 6.6.1", "in_general": "The crystal is relaxed with density functional theory in VASP, a plane-wave PAW code, using rev-vdW-DF2, a nonlocal van der Waals functional, with spin. DFT starts from a learned potential's guess (PET-MAD or PET-OMat) where that lies near the starting structure, and from the starting structure too where the guess goes far. A few collinear magnetic orders are tried wherever a moment survives, and the relaxation keeps the starting symmetry unless such an order lowers it. All this is at 0 K, for perfectly ordered crystals, without zero-point energy, spin–orbit coupling or a Hubbard U. VASP gives the energies, forces and stresses, and our own optimiser moves the atoms and the cell, with the stress corrected for the finite cutoff."}, "values": {"volume_Å3_per_atom": 8.02, "density_g_per_cm3": 7.19, "formation_energy_eV_per_atom": -0.237, "band_gap_eV": 0.0, "magnetic_order": "none"}, "structure": {"cell": {"a": 2.941, "b": 7.338, "c": 2.975}, "sites": [["Ni", "4c", 0, 0.1474, 0.25], ["B", "4c", 0, 0.4328, 0.25]], "relaxed_in": "rev-vdW-DF2", "starting_structure": "a measured one from the Crystallography Open Database", "before_relaxation": {"space_group": "Cmcm", "cell": {"a": 2.925, "b": 7.396, "c": 2.966}, "sites": [["Ni", "4c", 0, 0.146, 0.25], ["B", "4c", 0, 0.44, 0.25]]}}, "measured": ["Measured at an unlisted temperature: a = 2.925 Å, b = 7.396 Å and c = 2.966 Å (Wyckoff, Crystal Structures, volume 1, 1963; COD 9008947). The relaxed volume is 0.1% larger. In the measured cell, the relaxed fractional coordinates put every atom within 0.06 Å of its measured place."], "notes_on_the_results": {"notes": ["Relaxed NiB: space group Cmcm, 4 atoms in the primitive cell, 8.02 Å³ per atom, 7.19 g/cm³", "Neighbours: Ni has 7 B (1 at 2.09, 2 at 2.15 and 4 at 2.17 Å) and 6 Ni (4 at 2.58 and 2 at 2.63 Å). B has 2 B at 1.78 Å (113° apart) and 7 Ni (1 at 2.09, 2 at 2.15 and 4 at 2.17 Å).", "Formation energy: −0.237 eV per atom, from ferromagnetic fcc Ni (space group Fm-3m) and α-rhombohedral B (space group R-3m).", "Magnetism: no moments. No lower state came from starting with parallel spins.", "Band gap (rev-vdW-DF2): none, so it is a metal. Its electrons could fill whole bands, but these overlap the next by at least 1.94 eV. The density of states at the Fermi level, averaged over about 0.1 eV, is 0.28 per eV per atom."]}, "run_times": {"this_calculation": ["VASP, rev-vdW-DF2 single point, 4 runs (4 atoms, light settings): from 17 s (864 k-points) to 38 s (864 k-points, spin-polarised) on 16 vCPUs, summing to 1.8 min.", "The learned potential PET-OMat, finite-difference Hessian to precondition DFT's relaxation, 2 runs (4 atoms): 6 to 7 s each on 4 vCPUs (AMD EPYC).", "VASP, rev-vdW-DF2 relaxation, 2 runs (4 atoms): 76 s (560 k-points, 4 steps) and 3.0 min (3,600 k-points, 3 steps) on 16 vCPUs.", "VASP, rev-vdW-DF2 single point with band energies (4 atoms, 1,440 k-points, bands at 518 k-points): 3.3 min on 16 vCPUs (AMD EPYC).", "Together these used 2.5 vCPU-hours."]}}